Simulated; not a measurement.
{"formula": "TbIr2Ge2", "space_group": "P4/nmm", "property": "optical response and colour of a metal", "method": {"name": "r²SCAN", "program": "our DFT code", "known_error": "In our tests on 21 metals, its reflectance near 633 nm missed the measured one by 4 percentage points in the median, but by 19 to 28 in copper, TiN and AuAl₂, and in an earlier test by 38 in VN."}, "notes": ["The spectrum is that of independent particles, without local fields or spin–orbit coupling. The free electrons' damping isn't calculated, but taken as 0.1 eV. The transitions between bands are smeared by 0.1 eV, and their lifetimes, which would smooth peaks and dips, are left out.", "A reflectance is a flat surface's at normal incidence, and the colour is that of its mirror reflection in daylight. They and ε are means over polarisations. The film is free-standing and has that mean ε, and the sunlight is AM1.5G. The sphere is far smaller than the wavelength, and a value for a range is a mean over photon energy.", "The 4f electrons of Tb are held in the core, so every transition from or to them is missing.", "The lowest plasmon is taken as the first energy at which ε₁ rises through zero with an ε₂ under 2, or under 5 if that zero is sharp. The strongest peak of energy loss can lie far higher. Over 8 eV ε₁ often grazes zero, so the plasmon can be many eV wide, and another zero could have counted. Its energy hasn't been tested against measurement.", "The remaining notes are on the crystal's structure and ground state.", "Tb is calculated as trivalent, with its 4f electrons held in the core, so their moment and levels are left out. Its PAW file is pslibrary's, regenerated with an added f projector that was set by agreement with VASP.", "The ground state's values with spin–orbit coupling are our DFT code's without it, plus the changes that VASP finds in r²SCAN, since our DFT code can't add it with our PAW files that hold 4f electrons in the core."], "structure": {"origin_choice": 2, "cell": {"a": 4.199, "c": 10.056}, "sites": [["Tb", "2c", 0.25, 0.25, 0.2531], ["Ir", "2a", 0.75, 0.25, 0], ["Ir", "2c", 0.25, 0.25, 0.6292], ["Ge", "2b", 0.75, 0.25, 0.5], ["Ge", "2c", 0.25, 0.25, 0.8679]], "relaxed_in": "r²SCAN", "starting_structure": "a calculated one from the Materials Project"}, "values": {"unscreened_plasma_energy_of_free_electrons_eV": 4.01, "least_unscreened_plasma_energy_over_polarisations_eV": 2.23, "polarisation_of_plasmon_and_onset": "across c", "lowest_plasmon_eV": 19.11, "interband_onset_eV": null, "reflectance_percent": {"450 nm": 43, "550 nm": 50, "633 nm": 53, "650 nm": 55}, "permittivity_at_633_nm": {"ε1": -1.1, "ε2": 16}, "interband_ε2": {"0.5 eV": 41, "0.75 eV": 29, "1 eV": 39, "1.25 eV": 30, "1.5 eV": 22, "2 eV": 16, "3 eV": 11, "5 eV": 8.4}, "plasmonic_quality_−ε1/ε2_at_633_nm": 0.07, "colour_CIELAB": {"L*": 76, "a*": 0, "b*": 6, "C*": 6}, "sunlight_absorbed_by_an_opaque_piece_percent": 45, "daylight_through_a_10_nm_film_percent": 29, "width_of_hyperbolic_range_eV": 0.0, "absorption_of_a_small_sphere_in_water_um2_per_um3": {"400 to 700 nm": 18, "700 to 1350 nm": 5.7}, "mean_interband_ε2_from_800_to_2500_nm": 32}, "ground_state": {"method": "r²SCAN", "program": "our DFT code", "energy_above_hull_meV_per_atom": 3, "magnetic_order_without_4f_moments": "none"}, "notes_on_the_results": {"notes": ["The free electrons' plasma energy is 4.01 eV (4.6 across c and 2.2 along c). The plasmon is given for light polarised across c, where the crystal conducts best. That polarisation's ε₁ first rises through zero at 1.39 eV, but with an ε₂ of 15 that is too damped to count as a plasmon. The lowest zero that is sharp, or has little loss, is the plasmon at 19.11 eV.", "Up to 8 eV, the mean ε₂ of the transitions between bands has a local peak of 40 at 1.0 eV. For light polarised across c, the ε₂ of the transitions between bands is already over 1 at 0.3 eV, the lowest energy that is looked at, so no onset is given. A clear window, in which it stays under 1 just above the plasmon, is looked for only where the plasmon lies under 5 eV.", "At 633 nm, by axis, ε is 2.0 + 17i across c and −7.2 + 14i along c. Depending on the polarisation, it reflects 50% across c and 60% along c, a contrast of 11 points by the unrounded values.", "The absorption of a small sphere of it in water has no strong, clear peak between 0.5 and 5 eV, but rises to 45 μm² per μm³ by 5 eV. The sphere's plasmon needs ε₁ near −3.5 and a small ε₂.", "From 1.39 eV to 2.43 eV, ε₁ is negative for one polarisation and positive for another, and that is the widest of several such stretches. But to count as hyperbolic it has to be larger in size than ε₂ in both, and no such range is 0.05 eV wide. Within that stretch it comes nearest at 1.52 eV, where ε is 4.7 + 18i across c and −9.6 + 33i along c."]}, "run_times": {"this_property": ["Our DFT code, r²SCAN single point with independent-particle optics (10 atoms, 384 k-points, 83 empty bands): 30 min on 4 vCPUs (AMD EPYC)."]}}